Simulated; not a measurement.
{"material": "amorphous La₂O₃", "defect": "Zr in place of La", "method": "These results are calculated by density functional theory, in the hybrid HSE06 unless a key names another functional. The film is modelled by 6 periodic cells, with no surface, which were chosen from 9 for a low energy and a wide gap. First the learned potential PET-MAD-S 1.6 quenched them from the melt at about 400 K/ps, with springs to keep hot anions from pairing. r²SCAN then aged each by keeping whichever of over 100 local disturbances lowered it, and r²SCAN+rVV10 relaxed it to zero stress. Plain r²SCAN then relaxed its atoms once more. Each site is a random La atom of a cell. The film only relaxes about the defect, and isn't melted or annealed with it, so an impurity that was there during growth may be bonded otherwise. Our plane-wave PAW DFT code relaxed each charge at fixed volume and spin, first in r²SCAN (500 eV) from distorted starts and from the neighbouring charges' structures, and then in HSE06 (450 eV) from the best of those, at Γ. Spin–orbit coupling and zero-point motion are left out. Charged cells have Kumagai and Oba's correction, and vertical levels that of Gake et al., both in our own code, with the film's dielectric constants from perturbation theory in r²SCAN, at Γ in one to three of its cells.", "known_error": "In our tests, mostly on vacancies, H and main-group guests in oxides and nitrides, a site's thermodynamic level in HSE06 moved by 0.05 eV in VASP at the same structures (root mean square), by 0.2 in a cell four times as large, and by 0.2 with 60% more starts, which moved a mean of six sites by 0.1. Most hardly moved, and a few by 1 eV or more. Those starts moved HSE06's vertical levels by 0.4 eV, and formation energies in both HSE06 and r²SCAN by 0.2, apart from two sites in Si₃N₄. Where we compared them, HSE06's gaps of such cells lay from about 1.5 eV under measured ones (SiO₂ and AlN) to about 1 over (Nb₂O₅), so whether a level near an edge is in a real film's gap isn't settled.", "check_against_measurements": "In HSE06, eleven vertical levels in amorphous oxides were 0.9 eV from measured absorption, photoemission and detrapping energies (root mean square), which misses our bar of 0.6, though an absorption also has the attraction that these leave out. The error in a change was 1.2 eV, against 2.1 for predicting none. HSE06's thermodynamic levels in two silicate glasses failed against redox potentials in melts: under 80% of pairs were in order, and changes were worse than predicting none. A melt compensates each charge and these cells don't, and the errors follow the defect's charge, by about 1 eV for each unit.", "definitions": "A level is the Fermi level at which two relaxed charges are equal in energy, whatever barrier lies between them. A vertical level keeps the atoms of its first charge, and has no attraction between electron and hole. Each method's edges are its own highest filled and lowest empty levels of the same cell with nothing added. They can be tail states, and they and the film's own traps can lie on the miscoordinated atoms that a fast quench leaves. U is the level at which a charge gains an electron less that at which it loses one. It is given only at sites where every carrier is on or beside the defect, and the spin on the Zr changes in both steps with no bond between anions made or broken, so its mean needn't be the difference of the mean levels. A carrier counts as spread if under about half of it lies in a sphere of 15 atoms' volume. So small a cell can't hold a shallow, hydrogen-like state. A state with no unpaired electron is spin-restricted. Each method has its own state of each charge, which is the lowest that it found, except that one with a spread carrier has to be 0.7 eV lower to count, and one with a carrier trapped elsewhere 0.5 eV. Charges that weren't tried can be lower, as the film itself can trap further carriers. A bond is any contact within 0.45 Å of the covalent radii's sum that no third atom bridges at over 80°. Formation energies have the Fermi level at the method's own valence edge, and exchange atoms with ω-Zr and double hcp La. They leave out what the glass itself gained, where undoing the defect shows a gain. If the Zr held all the change, its formal valence would be the charge plus 3. An atom's spin or share is that in its Voronoi cell.", "charges_tried": ["+1", "0", "−1"], "site": "1 of 6", "caution": "Some of these results are doubtful; see the notes after them.", "place_angstrom": [8.68, 6.9, 11.78], "bonds_of_the_La_that_was_there_in_r2scan": "O at 2.35, O at 2.40, O at 2.42, O at 2.46, O at 2.53, O at 2.57, O at 3.17 Å", "the_host_cells_atoms_by_number_of_bonds_in_r2scan": {"La": {"5": 2, "6": 22, "7": 17, "8": 1}, "O": {"3": 2, "4": 44, "5": 15, "6": 2}}, "structure_before_relaxing_made_from_the_r2scan_host": {"lattice_angstrom": [[12.027, 0.23, 0.23], [0.225, 12.414, -0.317], [0.245, -0.328, 12.133]], "positions_angstrom": {"La1": [8.21, 11.82, 6.51], "La2": [6.06, 0.1, 10.28], "La3": [2.31, 11.12, 9.7], "La4": [4.23, 10.18, 3.52], "La5": [5.82, 3.58, 11.82], "La6": [10.24, 11.91, 10.28], "La7": [8.06, 4.83, 2.61], "La8": [2.68, 5.59, 10.48], "La9": [1.64, 2.22, 10.28], "La10": [10.46, 7.85, 5.32], "La11": [8.44, 8.94, 8.68], "La12": [3.69, 0.41, 1.14], "La13": [6.08, 7.59, 5.55], "La14": [1.89, 1.33, 4.78], "La15": [4.69, 2.47, 7.89], "La16": [1.86, 6.72, 3.96], "La17": [10.92, 2.04, 8.06], "La18": [7.89, 3.05, 5.91], "La19": [10.48, 9.98, 0.78], "La20": [12.02, 8.44, 9.94], "La21": [5.65, 0.74, 4.33], "La22": [10.21, 0.74, 4.25], "La23": [6.44, 10.21, 0.36], "La24": [6.69, 5.4, 8.74], "La25": [4.8, 11.11, 6.89], "La26": [12.77, 10.44, 3.64], "La27": [10.15, 3.08, 11.61], "La28": [5.02, 7.0, 1.94], "La29": [11.16, 4.2, 4.68], "La30": [8.05, 9.98, 3.64], "La31": [2.45, 8.18, 7.1], "La32": [12.13, 0.87, 1.32], "La33": [2.09, 3.74, 1.67], "La34": [11.43, 6.48, 1.63], "La35": [10.75, 5.68, 8.29], "La36": [7.64, 1.15, 1.41], "La37": [1.79, 4.49, 6.97], "La38": [4.96, 8.41, 9.93], "La39": [-0.36, 10.62, 6.63], "La40": [4.68, 4.27, 4.52], "La41": [2.13, 8.89, 0.52], "O42": [6.67, 15.31, 3.55], "O43": [10.18, 0.83, 12.66], "O44": [6.18, 3.08, 9.66], "O45": [8.02, 11.68, 11.45], "O46": [12.71, 5.19, 3.24], "O47": [3.74, 9.72, 8.36], "O48": [10.08, 10.51, 5.04], "O49": [8.19, 8.41, 5.53], "O50": [3.61, -0.27, 5.23], "O51": [4.93, 5.98, 10.16], "O52": [11.24, 11.61, 2.31], "O53": [4.13, 9.05, 5.65], "O54": [0.99, 9.72, 8.24], "O55": [7.79, 3.27, 0.75], "O56": [0.81, 8.76, 5.38], "O57": [8.37, 9.17, 1.33], "O58": [9.26, 3.05, 3.93], "O59": [9.66, 4.15, 6.99], "O60": [2.84, 3.67, 8.86], "O61": [6.36, 1.2, 6.61], "O62": [0.34, 0.31, 9.21], "O63": [3.15, 6.08, 5.79], "O64": [12.26, -0.14, 5.5], "O65": [0.18, 1.83, 3.12], "O66": [6.65, 5.93, 0.74], "O67": [6.82, 10.91, 8.23], "O68": [5.76, 1.3, 12.34], "O69": [12.46, 2.97, 6.36], "O70": [11.65, 3.73, 9.54], "O71": [9.92, 6.11, 3.69], "O72": [10.47, 8.05, 7.76], "O73": [12.19, 3.25, 0.33], "O74": [6.25, 5.93, 3.83], "O75": [5.4, -0.7, 2.39], "O76": [9.75, 11.13, 8.1], "O77": [3.37, 2.08, 2.91], "O78": [2.57, 8.07, 10.4], "O79": [2.37, 11.26, 1.96], "O80": [3.37, 2.91, 5.96], "O81": [1.17, 6.3, 8.57], "O82": [11.95, 6.03, 6.03], "O83": [6.0, 8.74, 3.21], "O84": [3.52, 5.35, 2.78], "O85": [7.18, 8.46, 10.69], "O86": [1.92, 6.2, 12.65], "O87": [3.96, 0.41, 8.9], "O88": [8.23, 12.45, 3.33], "O89": [9.57, 5.42, 0.74], "O90": [2.79, 8.46, 2.81], "O91": [9.47, 1.61, 9.86], "O92": [2.41, 12.83, 11.41], "O93": [6.44, 10.93, 5.06], "O94": [6.06, 4.38, 6.74], "O95": [6.32, 7.57, 7.95], "O96": [8.83, 6.16, 9.56], "O97": [11.71, 8.67, 2.54], "O98": [3.4, 3.55, 11.76], "O99": [4.47, 8.76, 0.38], "O100": [9.95, 9.49, 10.46], "O101": [0.57, 10.22, 11.31], "O102": [11.13, 7.52, 11.95], "O103": [4.73, -1.43, 11.38], "O104": [9.4, 1.2, 6.42], "Zr105": [8.68, 6.9, 11.78]}}, "gap_in_hse06_ev": 4.92, "gap_in_r2scan_ev": 3.86, "levels": [{"charges": "+1/0", "above_valence_edge_in_hse06_ev": 4.31, "below_conduction_edge_in_hse06_ev": 0.62, "above_valence_edge_in_r2scan_ev": 3.57}, {"charges": "0/−1", "above_valence_edge_in_hse06_ev": 3.84, "below_conduction_edge_in_hse06_ev": 1.08, "above_valence_edge_in_r2scan_ev": 3.16}, {"charges": "+1/−1", "above_valence_edge_in_hse06_ev": 4.07, "below_conduction_edge_in_hse06_ev": 0.85, "above_valence_edge_in_r2scan_ev": 3.36}], "vertical_levels": [{"from_charge": "0", "to_charge": "+1", "above_valence_edge_in_hse06_ev": 2.25, "below_conduction_edge_in_hse06_ev": 2.67}, {"from_charge": "0", "to_charge": "−1", "above_valence_edge_in_hse06_ev": 4.81, "below_conduction_edge_in_hse06_ev": 0.11}, {"from_charge": "−1", "to_charge": "0", "above_valence_edge_in_hse06_ev": 2.85, "below_conduction_edge_in_hse06_ev": 2.08}], "u_by_charge_in_hse06_ev": {"0": -0.46}, "states_in_hse06": [{"charge": "+1", "unpaired_electrons": 0, "lowest_of_the_charges_tried_at_fermi_levels": "below 4.07 eV", "correction_included_in_hse06_ev": 0.01, "bonds_of_the_added_Zr": "O at 1.98, O at 2.08, O at 2.09, O at 2.10, O at 2.14 Å", "unpaired_electrons_tried_in_either_method": [0], "starts": {"HSE06": 3, "r²SCAN": 13}, "largest_force_ev_per_angstrom": 0.007, "relaxed_positions_of_atoms_that_moved_over_0.15_angstrom": {"La6": [10.33, 12.09, 10.17], "La10": [10.43, 7.81, 5.48], "La11": [8.51, 9.1, 8.83], "La19": [10.39, 10.04, 0.64], "La26": [12.67, 10.47, 3.53], "La27": [10.06, 3.19, 11.53], "La32": [12.07, 1.03, 1.32], "La35": [10.72, 5.61, 8.42], "O46": [12.69, 5.33, 3.18], "O57": [8.4, 9.28, 1.45], "O59": [9.56, 4.15, 7.14], "O66": [6.84, 6.13, 0.72], "O72": [10.3, 7.91, 7.95], "O77": [3.2, 2.05, 2.79], "O78": [2.75, 7.97, 10.31], "O82": [11.83, 5.97, 6.16], "O85": [7.53, 8.14, 10.85], "O86": [1.7, 6.23, 12.41], "O95": [6.5, 7.52, 8.03], "O96": [8.83, 5.5, 10.15], "O97": [11.87, 8.81, 2.09], "O99": [4.59, 8.66, 0.32], "O100": [10.18, 9.75, 10.38], "O101": [0.81, 9.94, 11.3], "O102": [10.58, 7.44, 11.79], "Zr105": [8.66, 6.63, 11.77]}}, {"charge": "0", "unpaired_electrons": 1, "carriers": "on or beside the defect", "bonds_of_the_added_Zr": "O at 2.01, O at 2.05, O at 2.06, O at 2.07 Å", "atoms_with_most_spin": [{"atom": "Zr105", "spin": 0.51}, {"atom": "La24", "spin": 0.1, "from_the_added_atom_angstrom": 3.4, "bonds": "O at 2.31, O at 2.32, O at 2.33, O at 2.50, O at 2.53 Å"}], "other_minima": [{"uncorrected_energy_over_this_in_hse06_ev": 0.08, "unpaired_electrons": 1}], "unpaired_electrons_tried_in_either_method": [1], "starts": {"HSE06": 4, "r²SCAN": 14}, "largest_force_ev_per_angstrom": 0.033, "relaxed_positions_of_atoms_that_moved_over_0.15_angstrom": {"La2": [6.12, -0.07, 10.36], "La6": [10.54, 12.02, 10.16], "La11": [8.53, 8.89, 8.8], "La19": [10.16, 10.27, 0.55], "La23": [6.4, 10.05, 0.55], "La33": [2.05, 3.88, 1.57], "La34": [11.32, 6.68, 1.61], "O45": [8.08, 11.48, 11.61], "O46": [12.57, 5.26, 3.1], "O49": [8.19, 8.31, 5.36], "O51": [4.9, 6.06, 10.0], "O56": [0.91, 8.84, 5.48], "O57": [8.41, 9.23, 1.5], "O71": [9.79, 5.96, 3.54], "O77": [3.17, 2.06, 2.78], "O85": [7.3, 8.2, 10.91], "O89": [9.52, 5.85, 0.26], "O91": [9.58, 1.71, 9.88], "O97": [11.74, 8.24, 3.28], "O100": [10.1, 9.49, 10.41], "O101": [0.45, 10.77, 11.12], "O102": [11.92, 8.28, 12.39], "O103": [4.81, -1.54, 11.44], "Zr105": [8.2, 6.45, 11.56]}}, {"charge": "−1", "unpaired_electrons": 0, "carriers": "on or beside the defect", "lowest_of_the_charges_tried_at_fermi_levels": "above 4.07 eV", "correction_included_in_hse06_ev": 0.1, "bonds_of_the_added_Zr": "O at 1.99, O at 2.06, O at 2.08, O at 2.14 Å", "other_minima": [{"uncorrected_energy_over_this_in_hse06_ev": 0.19, "unpaired_electrons": 0}, {"uncorrected_energy_over_this_in_hse06_ev": 0.34, "unpaired_electrons": 2, "carriers": "some trapped elsewhere in the film"}, {"uncorrected_energy_over_this_in_hse06_ev": 0.68, "unpaired_electrons": 2, "carriers": "some trapped elsewhere in the film"}], "unpaired_electrons_tried_in_either_method": [0, 2], "starts": {"HSE06": 4, "r²SCAN": 20}, "largest_force_ev_per_angstrom": 0.029, "relaxed_positions_of_atoms_that_moved_over_0.15_angstrom": {"La1": [8.17, 11.9, 6.63], "La5": [6.0, 3.44, 11.75], "La7": [7.92, 4.75, 2.73], "La9": [1.57, 2.34, 10.36], "La10": [10.48, 7.57, 4.86], "La11": [8.56, 8.96, 8.93], "La13": [6.28, 7.87, 5.49], "La17": [11.07, 1.89, 8.08], "La21": [5.61, 0.92, 4.32], "La22": [10.2, 0.66, 4.41], "La24": [6.88, 5.49, 8.56], "La29": [11.22, 4.03, 4.4], "La30": [8.06, 10.27, 3.59], "La32": [12.19, 0.6, 1.38], "La33": [2.27, 3.89, 1.58], "La34": [11.46, 6.3, 1.33], "La35": [10.61, 5.79, 8.18], "La36": [7.75, 0.88, 1.35], "La37": [1.58, 4.39, 7.01], "La39": [-0.53, 10.23, 6.6], "La40": [4.6, 4.47, 4.78], "La41": [2.07, 8.74, 0.45], "O42": [6.57, 15.55, 3.7], "O44": [6.1, 2.57, 9.71], "O45": [8.09, 11.76, 11.16], "O46": [12.71, 5.21, 3.08], "O48": [9.82, 10.87, 5.15], "O49": [8.38, 8.29, 4.94], "O51": [4.9, 6.08, 9.81], "O52": [11.22, 11.45, 2.4], "O55": [7.9, 3.21, 0.9], "O56": [0.83, 8.61, 5.34], "O57": [8.42, 10.63, 1.36], "O58": [9.19, 3.11, 4.07], "O59": [8.84, 4.67, 7.29], "O62": [0.46, 0.45, 9.36], "O63": [2.89, 6.06, 5.82], "O64": [12.26, -0.33, 5.56], "O65": [0.07, 1.68, 3.14], "O68": [5.88, 1.23, 12.44], "O69": [12.32, 2.85, 6.22], "O70": [11.77, 3.81, 9.11], "O71": [9.92, 5.85, 3.33], "O72": [10.5, 8.24, 7.71], "O73": [12.16, 3.87, 0.24], "O74": [6.18, 6.11, 3.94], "O82": [11.64, 5.81, 5.95], "O83": [6.06, 8.95, 2.78], "O85": [7.24, 8.21, 10.92], "O86": [2.22, 6.07, 12.7], "O87": [3.85, 0.31, 8.87], "O88": [8.11, 12.74, 3.51], "O89": [9.48, 5.66, 0.18], "O91": [9.65, 1.69, 9.9], "O92": [2.4, 12.99, 11.5], "O93": [6.46, 10.75, 5.16], "O94": [5.87, 4.26, 6.87], "O95": [6.63, 7.64, 7.83], "O96": [8.97, 6.57, 9.64], "O97": [11.66, 8.37, 2.86], "O98": [3.6, 3.6, 11.71], "O99": [4.42, 8.62, 0.26], "O100": [10.15, 9.51, 10.58], "O101": [0.57, 10.47, 11.43], "O102": [12.04, 7.77, 12.07], "O104": [9.36, 1.35, 6.54], "Zr105": [8.24, 6.43, 11.58]}}], "notes_on_the_results": {"caution": ["This cell began to crystallise in the search, at one charge or more, by the strength of its Bragg reflections. So its levels and bonds needn't be an amorphous film's, and its searched states are given no formation energy."]}}